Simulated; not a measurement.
{"reaction": "GaCl3(py) → GaCl3 + pyridine", "what": "Loss of py from trichloro(pyridine)gallium as a neutral molecule, in the gas", "ligands": {"py": "pyridine"}, "about": "Each species is calculated as one uncharged molecule in vacuum, in its lowest form found, whatever its form in a real solid, liquid or vapour. Molecules are chosen to fill series, and some have never been made.", "series": ["Loss of py from MCl3(py) as a neutral molecule, in the gas", "Loss of L from GaCl3L as a neutral molecule, in the gas", "Loss of py from Ga(py)Z3 as a neutral molecule, in the gas"], "method": {"program": "The DFT code, in Gaussian basis sets, with all electrons and scalar relativity (X2C).", "structures": "Shapes, conformers and spins were searched with the learned potential OrbMol-v2. The lowest few of each spin were then relaxed in PBE0-D3(BJ), which also gave the harmonic vibrations. That used x2c-TZVPPall on C and H, and the energies' basis on other atoms.", "energies": "Single points on those structures, each with a search for lower electronic states, in x2c-TZVPPall (quadruple zeta from K on) with added diffuse functions, and with no counterpoise correction. Open shells are unrestricted, and so is a singlet where that lowers it. Each species has the spin that is lowest in ωB97M-V, which is the main method. ωB97M(2) is a double hybrid.", "CCSD(T)": "On restricted Hartree–Fock orbitals, in x2c-TZVPPall, plus MP2's change on going to x2c-QZVPPall with added diffuse functions. Hf to Hg instead have cc-pwCVTZ-PP and cc-pwCVQZ-PP, with core potentials. The valence is correlated, with any shells just under it, and the rest is frozen. It isn't extrapolated to a complete basis.", "thermal_terms": "An ideal gas at 1 bar, of rigid rotors with PBE0-D3(BJ)'s unscaled harmonic vibrations. The entropy of modes under about 100 cm⁻¹ is damped by Grimme's formula. Only one conformer counts, so entropies and free energies of floppy molecules are rough. All the methods share these terms, and the spin–orbit shift.", "charges_and_bond_orders": "Intrinsic charges and spin populations come from the DFT code's own form of intrinsic atomic orbitals, and bond orders are Wiberg–Mayer indices in similar orbitals.", "spin_orbit_coupling": "Only degenerate radicals' first-order lowering is counted, from their PBE0 orbitals, or for a free atom from the DFT code's built-in PBE atom."}, "check_against_measurements": "On 25 measured binding enthalpies of neutral ligands (mostly CO on transition metals, and amines and ethers on group 13), ωB97M-V is off by a mean of 13 kJ/mol (12%), and misses the marks that were set beforehand. Its changes between like molecules are 52% off, and 23 of the 27 clear ones have the right sign. The other methods' mean errors are PBE0-D3(BJ) 14% (a miss), r²SCAN-D4 17% (a miss), ωB97M(2) 27% (a miss), CCSD(T) 9.9% on 18. CCSD(T)'s leaves out 2 cases with a free Cu atom or opposed spins, withheld by a rule made after this check showed that such values can be far off.", "check_of_the_search": "Of 139 random reactions that were searched again, with 2.5 times the effort and other random starts, 0 of 263 species and 2 of 32 saddles came out over 4 kJ/mol lower. The largest fall in a barrier was 41 kJ/mol (13%). The reaction enthalpies moved by a mean of 0.1 kJ/mol (0.04%). That leaves out 1 whose repeat hadn't ended.", "products_less_reactants": {"enthalpy_at_298_K_kJ_per_mol": {"ωB97M-V": 143.2, "PBE0-D3(BJ)": 143.2, "r²SCAN-D4": 144.9, "ωB97M(2)": 147.5, "CCSD(T)": 147.1}, "agreement": "The 5 values agree on its sign. They span 4 kJ/mol, or 3% of ωB97M-V's.", "its_parts_kJ_per_mol": {"ωB97M-V electronic energy": 150.9, "spin–orbit shift": 0.0, "PBE0-D3(BJ) zero-point energy": -6.6, "heating to 298 K": -1.1}, "PBE0-D3(BJ)_entropy_at_298_K_J_per_mol_K": 157, "ωB97M-V_Gibbs_energy_at_1_bar_kJ_per_mol": {"298 K": 96, "500 K": 63, "700 K": 29}, "D3(BJ)_dispersion's_part_of_PBE0's_value_kJ_per_mol": 16.8}, "the_broken_bond_in_PBE0-D3(BJ)": {"ligand": "py", "distances_Å": {"Ga–N": 2.035}, "bond_order": 0.46, "relaxed_force_constant_N_per_m": 137, "ligand's_intrinsic_charge_e": 0.32, "ligand's_Bader_charge_e": 0.16, "electronic_energy_to_part_the_unrelaxed_fragments_kJ_per_mol": 189, "their_relaxation_afterwards_kJ_per_mol": {"the rest": -35, "the ligand": -3}}, "ceilings_on_the_rate": {"method": "A rough ceiling, as no path was searched: the equilibrium constant, times the rate at which the two products would rejoin if every collision of hard spheres 5 Å across did so, and at most kT/h. A barrier to rejoining, a change of spin or the need to line up makes the real rate lower, perhaps by powers of ten. It's the forward rate alone, in the high-pressure limit, so a small molecule at a reactor's pressure can be far slower, and a surface far faster. The rates aren't checked against measurements, and an error of 10 kJ/mol changes one 8-fold at 300 °C. The methods share their entropies, whose error can be tenfold too, and isn't in the spread.", "200 °C": {"log10_of_the_rate_per_s": {"ωB97M-V": 2.3, "PBE0-D3(BJ)": 2.3, "r²SCAN-D4": 2.1, "ωB97M(2)": 1.8, "CCSD(T)": 1.9}, "spread_across_methods_in_powers_of_ten": 0.5, "in_ωB97M-V": {"set_by": "the products' parting", "ΔH_kJ_per_mol": 141, "log10_of_the_prefactor_of_exp(−ΔH/RT)_per_s": 17.8}}, "300 °C": {"log10_of_the_rate_per_s": {"ωB97M-V": 5.1, "PBE0-D3(BJ)": 5.1, "r²SCAN-D4": 4.9, "ωB97M(2)": 4.7, "CCSD(T)": 4.7}, "spread_across_methods_in_powers_of_ten": 0.4, "in_ωB97M-V": {"set_by": "the products' parting", "ΔH_kJ_per_mol": 139, "log10_of_the_prefactor_of_exp(−ΔH/RT)_per_s": 17.8}}, "400 °C": {"log10_of_the_rate_per_s": {"ωB97M-V": 7.0, "PBE0-D3(BJ)": 7.0, "r²SCAN-D4": 6.9, "ωB97M(2)": 6.7, "CCSD(T)": 6.7}, "spread_across_methods_in_powers_of_ten": 0.3, "in_ωB97M-V": {"set_by": "the products' parting", "ΔH_kJ_per_mol": 138, "log10_of_the_prefactor_of_exp(−ΔH/RT)_per_s": 17.7}}}, "species": [{"species": "GaCl3(py)", "name": "trichloro(pyridine)gallium", "formula": "C5H5Cl3GaN", "spin": "singlet", "starts_relaxed": {"by the learned potential": 32, "by DFT, until clearly higher": 1}, "in_PBE0-D3(BJ)": {"bonds_to_the_centre": [{"ligand": "Cl", "count": 3, "distances_Å": {"Ga–Cl": 2.15}, "bond_order": 0.88, "relaxed_force_constant_N_per_m": 222, "ligand's_intrinsic_charge_e": -0.36}, {"ligand": "py", "count": 1, "distances_Å": {"Ga–N": 2.035}, "bond_order": 0.46, "relaxed_force_constant_N_per_m": 137, "ligand's_intrinsic_charge_e": 0.32}], "angles_degrees": {"Cl–Ga–Cl": [115, 116], "Cl–Ga–N": [102, 103]}, "centre's_charge_e": {"intrinsic": 0.77, "Bader": 1.68}, "dipole_moment_D": 8.79, "highest_filled_level_eV": -8.34, "orbital_gap_eV": 5.78, "zero_point_energy_kJ_per_mol": 251.0, "entropy_at_298_K_J_per_mol_K": 449, "strongest_harmonic_infrared_bands_[cm⁻¹,km/mol]": [[417, 154], [714, 52], [1108, 38], [1501, 46], [1685, 42]], "atoms_Å": "Ga 0.000 0.000 0.000; Cl 0.014 -2.097 -0.473; Cl -1.940 0.931 0.014; Cl 1.601 1.131 -0.890; C -0.404 0.120 2.924; C -0.068 0.064 4.262; C 1.260 -0.118 4.610; C 2.211 -0.238 3.609; C 1.802 -0.171 2.293; N 0.519 0.004 1.967; H -1.422 0.268 2.584; H -0.841 0.165 5.012; H 1.552 -0.164 5.652; H 3.258 -0.379 3.838; H 2.498 -0.247 1.467"}}, {"species": "GaCl3", "name": "gallium trichloride", "formula": "Cl3Ga", "spin": "singlet", "starts_relaxed": {"by the learned potential": 16, "by DFT, until clearly higher": 3}, "in_PBE0-D3(BJ)": {"bonds_to_the_centre": [{"ligand": "Cl", "count": 3, "distances_Å": {"Ga–Cl": 2.102}, "bond_order": 1.0, "relaxed_force_constant_N_per_m": 270, "ligand's_intrinsic_charge_e": -0.28}], "angles_degrees": {"Cl–Ga–Cl": [120]}, "centre's_charge_e": {"intrinsic": 0.84, "Bader": 1.62}, "dipole_moment_D": 0.01, "highest_filled_level_eV": -9.49, "orbital_gap_eV": 7.36, "zero_point_energy_kJ_per_mol": 10.2, "entropy_at_298_K_J_per_mol_K": 325, "strongest_harmonic_infrared_bands_[cm⁻¹,km/mol]": [[124, 14], [140, 11], [467, 178]], "atoms_Å": "Ga 0.000 0.000 0.000; Cl 0.460 -2.047 0.132; Cl -1.877 0.615 -0.720; Cl 1.421 1.433 0.589"}}, {"species": "pyridine", "name": "pyridine", "formula": "C5H5N", "smiles": "c1ccncc1", "spin": "singlet"}], "run_times": ["search over shapes, conformers and spins, with the learned potential OrbMol-v2, 3 runs (4 to 15 atoms): 12 to 78 s each on 4 vCPUs (AMD EPYC).", "PBE0-D3(BJ) relaxations and vibrations, in the DFT code (15 atoms): 241 s on 8 vCPUs (AMD EPYC).", "single points in four functionals, with PBE0's charges and bond orders, in the DFT code (15 atoms): 136 s on 8 vCPUs (AMD EPYC).", "PBE0-D3(BJ) relaxations and vibrations, in the DFT code, 2 runs (4 to 11 atoms): 23 to 84 s each on 4 vCPUs (AMD EPYC).", "single points in four functionals, with PBE0's charges and bond orders, in the DFT code, 2 runs (4 to 11 atoms): 20 to 44 s each on 4 vCPUs (AMD EPYC).", "CCSD(T) in a triple-zeta basis, and MP2 in a quadruple-zeta one, in the DFT code, 2 runs (11 to 15 atoms): 17 to 535 s each on 16 vCPUs (AMD EPYC).", "CCSD(T) in a triple-zeta basis, and MP2 in a quadruple-zeta one, in the DFT code (4 atoms): 9 s on 8 vCPUs (AMD EPYC).", "PBE0-D3(BJ) single points of the two unrelaxed fragments, in the DFT code (4 atoms): 11 s on 4 vCPUs (AMD EPYC)."]}